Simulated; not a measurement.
{"formula": "C10H10Ag3N3O12S2", "space_group": "Pc", "property": "spin–orbit splittings at the band edges", "method": {"name": "r²SCAN with spin–orbit coupling", "program": "dft", "known_error": "In our tests on 11 semiconductors with no atom heavier than tellurium, r²SCAN's split-off energies were typically 5% under the measured ones (in Carrier and Wei, arXiv:cond-mat/0403409), while its gaps are usually too narrow, and its spin splittings have had only one test against measurement (Sakano et al., arXiv:1205.3005)."}, "notes": ["The bands, and so the gap, were made self-consistent with spin–orbit coupling, with no atom moved.", "Coordinates of k are in the reciprocal axes of the conventional cell.", "The remaining notes are on the crystal's structure and ground state.", "r²SCAN+rVV10 puts Cu's and Ag's filled d levels too high, so such a compound's gap is typically 0.6 to 1.1 eV too narrow, and can close."], "caution": "The crystal's structure or ground state is in some doubt; see the notes after the results.", "structure": {"cell": {"a": 11.554, "b": 5.245, "c": 16.638, "beta": 123.29}, "sites": [["Ag", "2a", 0, 0.0851, 0], ["Ag", "2a", 0.1508, 0.2443, 0.4206], ["Ag", "2a", 0.2688, 0.2246, 0.8468], ["C", "2a", 0.4507, -0.0096, 0.724], ["C", "2a", 0.4727, 0.2168, 0.1843], ["C", "2a", 0.5771, 0.216, 0.5231], ["C", "2a", 0.5917, 0.4296, 0.4766], ["C", "2a", 0.6006, 0.3474, 0.2376], ["C", "2a", 0.6781, 0.0508, 0.369], ["C", "2a", 0.6819, 0.1482, 0.6137], ["C", "2a", 0.7014, 0.2662, 0.3275], ["C", "2a", 0.8051, 0.2924, 0.663], ["C", "2a", 0.8176, 0.4999, 0.1186], ["O", "2a", 0.0179, 0.3709, 0.526], ["O", "2a", 0.0513, 0.3917, 0.8079], ["O", "2a", 0.1081, 0.3543, 0.1416], ["O", "2a", 0.1625, 0.2426, 0.6726], ["O", "2a", 0.2319, 0.1281, 0.0306], ["O", "2a", 0.2738, 0.2222, 0.328], ["O", "2a", 0.3107, 0.429, 0.5697], ["O", "2a", 0.4166, 0.2807, 0.0137], ["O", "2a", 0.5018, 0.4987, 0.8917], ["O", "2a", 0.7636, 0.0347, 0.9519], ["O", "2a", 0.8769, 0.2506, 0.8385], ["O", "2a", 0.9735, 0.0516, 0.2786], ["N", "2a", 0.0969, 0.4176, 0.6139], ["N", "2a", 0.5511, 0.0669, 0.8133], ["N", "2a", 0.7138, 0.4386, 0.0286], ["H", "2a", 0.2088, 0.2697, 0.2603], ["H", "2a", 0.3609, 0.3133, 0.3483], ["H", "2a", 0.3561, 0.101, 0.687], ["H", "2a", 0.4819, 0.1079, 0.4855], ["H", "2a", 0.5338, 0.2264, 0.842], ["H", "2a", 0.6188, 0.5121, 0.2065], ["H", "2a", 0.6703, -0.0161, 0.6483], ["H", "2a", 0.7272, 0.2812, -0.0041], ["H", "2a", 0.7999, 0.3636, 0.3693], ["H", "2a", 0.9075, 0.3765, 0.1527], ["S", "2a", 0.3475, 0.306, 0.0656], ["S", "2a", 0.937, 0.2147, 0.7816]], "relaxed_in": "r²SCAN+rVV10", "starting_structure": "a measured one from the Crystallography Open Database"}, "values": {"r²SCAN_gap_without_the_coupling_eV": 2.75, "r²SCAN_gap_with_the_coupling_eV": 2.72, "valence_top_at": "near k = (0.42, 0.5, 0.08)", "conduction_bottom_at": "zone-boundary point k = (0.5, 0, 0)", "valence_spin_splitting_meV": 2, "valence_spin_splitting_coefficient_α_eV_Å": "under 0.05", "conduction_spin_splitting_meV": 0, "conduction_spin_splitting_coefficient_α_eV_Å": "under 0.05"}, "ground_state": {"method": "r²SCAN+rVV10", "program": "dft", "energy_above_hull_meV_per_atom": 316, "magnetic_order": "none"}, "notes_on_the_results": {"notes": ["Without the coupling, neither edge is a threefold level that lies clear of the other bands, so no split-off energy is given.", "Spins at the valence edge: the band's two branches lie 2.2 meV apart. The edge lies 0.046 Å⁻¹ from the zone-boundary point k = (0.5, 0.5, 0), where time reversal makes them meet, and under 1 meV higher than the band there. Near that point they have no splitting that is linear in k, or one with a coefficient under 0.05 eV Å. The fit gives about 0.024, which is too small to be resolved here.", "Spins at the conduction edge: the band's two branches lie within 1 meV of each other. Near the zone-boundary point k = (0.5, 0, 0) they have no splitting that is linear in k, or one with a coefficient under 0.05 eV Å.", "The remaining notes are on the crystal's structure and ground state.", "Its volume ends 5% smaller than in the measured structure from which it began."]}, "run_times": {"this_property": ["r²SCAN single point, 2 runs (80 atoms): 19 s (12 k-points) and 43 s (60 k-points) on 16 vCPUs (AMD EPYC).", "r²SCAN single point with band energies, 2 runs (80 atoms, 12 k-points): 69 s (bands at 33 k-points) and 86 s (bands at 63 k-points) on 16 vCPUs (AMD EPYC).", "r²SCAN+SOC single point with band energies (80 atoms, 12 k-points, with a search for the band edges over many further k-points): 8.6 min on 16 vCPUs (AMD EPYC).", "Together these used 3.3 vCPU-hours."]}}